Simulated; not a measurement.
{"formula": "Ru2VGe", "space_group": "Fm-3m", "property": "relaxed structure and ground state", "method": {"name": "B3LYP", "program": "dft", "in_general": "The crystal is relaxed with density functional theory in a plane-wave PAW code, using B3LYP, a hybrid functional that was fitted to molecules, with a fifth of exact exchange, with spin. DFT starts from a learned potential's guess (PET-MAD or PET-OMat) where that lies near the starting structure, and from the starting structure too where the guess goes far. A few collinear magnetic orders are tried wherever a moment survives, and the relaxation keeps the starting symmetry unless such an order lowers it. All this is at 0 K, for perfectly ordered crystals, without zero-point energy, spin–orbit coupling, a Hubbard U or long-range dispersion forces. Here r²SCAN relaxes each crystal first and searches its magnetic orders. B3LYP then relaxes it again on a coarser k-mesh, and its energy is corrected to the usual mesh by the change that r²SCAN shows between the two. In HSE06, where we tested it, that leaves an error of about 2 meV per atom in an insulator, and up to 20 in a metal. Where both functionals give a crystal no moments and a gap of over 0.15 eV, and r²SCAN shows that the coarser mesh displaces its structure, that is corrected in the same way."}, "caution": "Some of these results are doubtful; see the notes after them.", "structure": {"cell": {"a": 6.047}, "sites": [["Ru", "8c", 0.25, 0.25, 0.25], ["V", "4a", 0, 0, 0], ["Ge", "4b", 0.5, 0.5, 0.5]], "relaxed_in": "B3LYP", "starting_structure": "a calculated one from the Materials Project", "before_relaxation": {"space_group": "Fm-3m", "cell": {"a": 5.99}, "sites": [["Ru", "8c", 0.25, 0.25, 0.25], ["V", "4a", 0, 0, 0], ["Ge", "4b", 0.5, 0.5, 0.5]]}}, "values": {"volume_Å3_per_atom": 13.82, "density_g_per_cm3": 9.79, "band_gap_eV": 0.33, "least_direct_gap_eV": 1.1, "magnetic_order": "antiferromagnetic", "net_spin_moment_μB_per_formula_unit": 0.0, "largest_atomic_spin_moment_μB": 1.09}, "notes_on_the_results": {"notes": ["Relaxed Ru₂VGe: space group Fm-3m, 4 atoms in the primitive cell, 13.82 Å³ per atom, 9.79 g/cm³", "Neighbours: Ru has 4 Ge at 2.62 Å, 4 V at 2.62 Å and 6 Ru at 3.02 Å. V has 8 Ru at 2.62 Å and 6 Ge at 3.02 Å. Ge has 8 Ru at 2.62 Å and 6 V at 3.02 Å.", "Formation energy: −0.562 eV per atom, from hcp Ru (space group P6_3/mmc), bcc V (space group Im-3m) and Ge (space group Fd-3m).", "Magnetism: antiferromagnetic, with no net moment. Spins are opposed in 2/3 of the V–V pairs at 4.28 Å and in none at 6.05 Å. The spins form alternating (100) layers, 3.0 Å apart. The moments within atomic spheres, whose radii are about 0.4 of each atom's shortest bond and so grow with it, are V ±1.09 μB. r²SCAN searched the magnetic orders from six collinear starts, and its best with opposed spins was then relaxed in B3LYP, as were parallel spins. In B3LYP it lies 362 meV per V below them, give or take 80 on these k-meshes. So that difference isn't given as the energy between orders. In r²SCAN itself, the best order with opposed spins lies 3.9 meV per V above parallel spins.", "B3LYP began from r²SCAN's result, and ran on a coarser k-mesh. r²SCAN makes this crystal a metal, unlike B3LYP, so it can't correct the energy for that mesh, which may leave it off by a few meV per atom.", "r²SCAN had relaxed the crystal to 13.38 Å³ per atom.", "Band gap (B3LYP): 0.33 eV, indirect. The least direct gap is 1.10 eV. That is in the zone of the magnetic cell, which is twice as large as the crystal's primitive cell and folds its bands. On this structure r²SCAN has no gap."]}, "run_times": {"this_calculation": ["The learned potential PET-OMat, first guess at the structure, which DFT may not use (4 atoms): 8 s on 4 vCPUs (Intel Xeon).", "r²SCAN single point, 12 runs: from 4 s (4 atoms, 6×6×6 k-mesh, spin-polarised) to 21 s (16 atoms, 216 k-points, spin-polarised, light settings) on 4 vCPUs (AMD EPYC), summing to 2.1 min.", "r²SCAN single point (8 atoms, 2,048 k-points, spin-polarised): 13 s on 16 vCPUs (AMD EPYC).", "r²SCAN relaxation (4 atoms, 9×9×9 k-mesh, spin-polarised, 5 steps): 6 s on 4 vCPUs (AMD EPYC).", "r²SCAN relaxation, 2 runs (spin-polarised): 7 s (4 atoms, 16×16×16 k-mesh, 3 steps) and 18 s (8 atoms, 2,048 k-points, 4 steps) on 16 vCPUs (AMD EPYC).", "B3LYP single point, 4 runs (spin-polarised): from 54 s (4 atoms, 432 k-points) to 4.5 min (8 atoms, 216 k-points) on 16 vCPUs, summing to 8.6 min.", "B3LYP single point, 2 runs (8 atoms, spin-polarised): 31 s (245 k-points) and 63 s (216 k-points) on 16 vCPUs (AMD EPYC).", "B3LYP relaxation, 2 runs (spin-polarised, 5 steps): 4.0 min (4 atoms, 432 k-points) and 9.9 min (8 atoms, 216 k-points) on 16 vCPUs (Intel Xeon).", "r²SCAN single point with band energies (8 atoms, 768 k-points, bands at 193 k-points, spin-polarised): 15 s on 16 vCPUs (AMD EPYC).", "B3LYP single point with band energies (8 atoms, 245 k-points, bands at 4 k-points, spin-polarised): 49 s on 16 vCPUs (AMD EPYC).", "Together these used 7.0 vCPU-hours."]}}